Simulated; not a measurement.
{"formula": "TlUO3Cl", "space_group": "P2_1/m", "property": "effective masses", "method": {"name": "r²SCAN+rVV10 without spin–orbit coupling or phonons, as the bare bands' conductivity masses, averaged over each edge's carriers at 300 K", "program": "The DFT code and BoltzTraP2 26.3.1"}, "notes": ["A carrier's mass is the harmonic mean over directions.", "The distance to the next band is the least at one k-point, among the states within 0.1 eV of the edge.", "A density-of-states mass gives the effective density of states at 300 K, and can lie under the conductivity mass where a band isn't parabolic.", "Values are capped at 50 mₑ. A heavier mass is only rough, and the interpolation's noise can make it far too light.", "In reality an actinide's 5f bands are much changed by spin–orbit coupling and by correlation, which are left out, so the figures for any edge that is made of them are only a rough guide.", "Coordinates of k are in the reciprocal axes of the conventional cell.", "The remaining notes are on the crystal's structure and ground state.", "Where empty 5f levels set the gap, that in r²SCAN+rVV10 can be far narrower than a hybrid functional's, and we haven't tested it against measurement.", "With spin–orbit coupling a gap in r²SCAN+rVV10 is usually too narrow, so it needn't be nearer the real one than the gap without."], "caution": "Some of these results are doubtful; see the notes after them.", "structure": {"cell": {"a": 7.295, "b": 4.083, "c": 8.34, "beta": 104.4}, "sites": [["Tl", "2e", 0.1439, 0.25, 0.2434], ["U", "2e", 0.3765, 0.25, 0.8196], ["O", "2e", 0.1547, 0.25, 0.8859], ["O", "2e", 0.5531, 0.25, 0.0867], ["O", "2e", 0.588, 0.25, 0.7411], ["Cl", "2e", 0.7911, 0.25, 0.4274]], "relaxed_in": "r²SCAN+rVV10", "starting_structure": "a calculated one, made by putting other elements into a structure from the Materials Project or the Crystallography Open Database and relaxing it with the learned potential PET-OMat"}, "values": {"electron_mass_mₑ": 24, "electron_masses_by_direction_mₑ": {"along b": 7.9, "along [101]": "over 50", "at 8° from [10−1]": "over 50"}, "electron_density_of_states_mass_mₑ": 23, "effective_density_of_conduction_states_at_300_K_per_cm3": 2.7e+21, "conduction_bottom_at": "zone-boundary point k = (0, 0, 0.5)", "distance_to_the_next_conduction_band_eV": 0.0, "hole_mass_mₑ": 4.3, "hole_masses_by_direction_mₑ": {"along b": 3.1, "at 10° from [10−1]": 3.4, "at 2° from [101]": 12}, "hole_density_of_states_mass_mₑ": 3.6, "effective_density_of_valence_states_at_300_K_per_cm3": 1.7e+20, "valence_top_at": "zone-boundary point k = (0.5, 0, −0.5)", "distance_to_the_next_valence_band_eV": 0.32}, "ground_state": {"method": "r²SCAN+rVV10", "program": "dft", "energy_above_hull_meV_per_atom": 14, "magnetic_order": "none"}, "notes_on_the_results": {"notes": ["The conduction band comes within 0.02 eV of its bottom at the zone-boundary point k = (0.5, 0, −0.5) too.", "Electrons, whose edge lies at the zone-boundary point k = (0, 0, 0.5): 7.92 mₑ along b, 1500 along [101] and 3500 at 8° from [10−1], with a harmonic mean of 23.6. Their band comes within 0.02 eV of that edge at the zone-boundary point k = (0.5, 0, −0.5), where the gap counts as direct. Their density-of-states mass, with all bands and valleys, is 22.9 mₑ. At the edge's own wavevector, the next band lies 0.07 eV higher. Among the states within 0.1 eV of the edge, that vertical distance falls to zero."], "on_the_method": {"known_error": "We have no test on bands as narrow as its electrons' and holes', whose masses depend strongly on the functional, and whose real carriers often hop as small polarons."}}, "run_times": {"this_property": ["r²SCAN+rVV10 single point with band energies, 4 runs (12 atoms, 36 k-points): from 6 s (bands at 64 k-points) to 14 s (bands at 281 k-points) on 16 vCPUs (AMD EPYC), summing to 44 s.", "r²SCAN+rVV10 single point with band energies, 2 runs (12 atoms, 36 k-points): 7 s (bands at 1 k-point) and 12 s (bands at 31 k-points) on 4 vCPUs (AMD EPYC).", "BoltzTraP2, band interpolation and Boltzmann transport (12 atoms, 9 bands, 340 irreducible k-points): 6 s on 4 vCPUs (Intel Xeon).", "Together these used 13 vCPU-minutes."]}}